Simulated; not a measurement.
{"formula": "Y2Fe2Si2C", "space_group": "C2/m", "property": "surface energy and work function", "of": {"face": "(1 0 0)", "terminations": ["Y, with C at 0.48 Å beneath it as cut", "Si, with Fe at 0.34 Å beneath it as cut"]}, "method": {"name": "r²SCAN on a slab", "program": "dft", "known_error": "In our r²SCAN tests on four faces of Fe and Ni, work functions were 0.25 to 1.0 eV too low, and Fe's mean surface energy matched measurement; other magnets' are untested."}, "notes": ["Those differ slightly, which adds to the error of any difference between the runs, and can by itself fail a check.", "The slab was started in the crystal's magnetic order, and no other was tried at the face.", "The surface stress is rough: in our test on one face of a metal, it went from 0.8 to 1.9 N/m with the mesh and the thickness.", "The moments are sizes, for each element's outermost atoms, however deep those lie. Each is within a sphere whose radius is about 0.4 of its atom's shortest bond, so a change in that bond at the face changes the value by that alone.", "The cut breaks 22.4 Y–Fe (3.01 to 3.25 Å), 18.6 Y–Si (3.03 to 3.06 Å), 3.7 Fe–C (1.79 Å) and 3.7 Y–Y (3.69 Å) bonds per nm², for the two new faces together.", "The slab's two sides differ, so its energy and stress are their means, and any pair of numbers is in the order of the terminations.", "The slab is bare and stoichiometric. A learned potential (PET-OMat) chose its cut and starting positions, from which r²SCAN relaxed it, with its middle held. A reconstruction may have been missed, and no other thickness was tried.", "The remaining notes are on the crystal's structure and ground state.", "r²SCAN can give a metal moments that are too large, or that the real one lacks, and can choose the wrong order."], "caution": "The crystal's structure or ground state is in some doubt; see the notes after the results.", "values": {"mean_surface_energy_J_per_m2": 1.98, "work_function_eV": [2.79, 4.54], "mean_tensile_surface_stress_averaged_over_directions_N_per_m": 0.6, "outer_atoms_move_out_from_slab_middle_A": [{"Y": -0.11}, {"Si": -0.17}], "moment_within_spheres_of_topmost_atoms_μB": [{"Fe": 1.85}, {"Fe": 2.28}], "their_moment_within_spheres_in_the_crystal_μB": [{"Fe": 1.48}, {"Fe": 1.48}]}, "structure": {"cell": {"a": 10.711, "b": 3.938, "c": 6.812, "beta": 130.12}, "sites": [["Y", "4i", 0.4413, 0, 0.707], ["Fe", "4i", 0.2007, 0, 0.0978], ["Si", "4i", 0.1595, 0, 0.7143], ["C", "2a", 0, 0, 0]], "relaxed_in": "r²SCAN", "starting_structure": "a calculated one from the Materials Project", "slab": {"atoms": 42, "thickness_A": 12.3, "surface_cell": {"a": 6.81, "b": 7.88, "gamma": 89.8}}}, "ground_state": {"method": "r²SCAN", "program": "dft", "energy_above_hull_meV_per_atom": 0, "magnetic_order": "antiferromagnetic"}, "notes_on_the_results": {"notes": ["Another cut of this face gives 2.04 J/m², as the mean of its two sides.", "Another cut of this face gives 2.13 J/m².", "The remaining notes are on the crystal's structure and ground state.", "In its magnetic order, a distortion shifts atoms by up to 0.02 Å, which is averaged out in the structure that is given."]}, "run_times": {"this_property": ["The learned potential PET-OMat, first guess at the structure, which DFT may not use (14 atoms): 15 s on 4 vCPUs (AMD EPYC).", "The learned potential PET-OMat, screening and relaxations of candidate slabs, 4 runs: from 44 s (at most 96 atoms, 1 face) to 3.1 min (at most 96 atoms, 14 faces) on 16 vCPUs (Intel Xeon), summing to 6.3 min.", "r²SCAN relaxation in a fixed cell, 4 runs (spin-polarised, cell with vacuum): from 66 s (28 atoms, 35 k-points, 5 steps) to 7.0 min (84 atoms, 15 k-points, 10 steps) on 16 vCPUs (AMD EPYC), summing to 13 min.", "r²SCAN single point, 8 runs (spin-polarised): from 84 s (28 atoms, 70 k-points, cell with vacuum) to 4.1 min (84 atoms, 28 k-points, cell with vacuum) on 16 vCPUs (AMD EPYC), summing to 18 min.", "r²SCAN relaxation in a fixed cell (84 atoms, 15 k-points, spin-polarised, cell with vacuum, 8 steps): 2.9 h on 16 vCPUs (AMD EPYC).", "r²SCAN single point (84 atoms, 28 k-points, spin-polarised, cell with vacuum): 42 min on 32 vCPUs (AMD EPYC).", "Together these used 79 vCPU-hours.", "These runs were for 5 cuts of its faces together."]}}